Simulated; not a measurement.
{"formula": "Nb14WSb", "space_group": "Cmmm", "property": "electric field gradients and quadrupole couplings", "method": {"name": "r²SCAN", "program": "dft", "known_error": "In our tests on 74 crystals, 83 quadrupole couplings of various elements lay typically 10% from the measured ones, and within 25% four times in five, though small ones can be far off."}, "notes": ["The gradients are for atoms at rest. Vzz is the tensor's principal value of largest size. A coupling is the size of eQVzz/h, for the isotope's tabulated quadrupole moment Q (Stone, IAEA, INDC(NDS)-0833, 2021). A site's number counts its element's sites in the structure's order.", "Spin–orbit coupling is left out, which can move the gradients at and beside W and Sb. In our tests it moved some heavy elements' by next to nothing, and Bi's in Bi₂Se₃ by over half.", "We haven't compared a gradient at W with measurement, so the known error doesn't cover it."], "caution": "Some of these results are doubtful; see the notes after them.", "values": {"sites": {"Nb1": {"Vzz_1e21_V_per_m2": 0.97, "asymmetry": 0.01, "isotope": "93Nb", "quadrupole_coupling_size_MHz": 7.51, "highest_NQR_line_MHz": 1.25}, "Nb2": {"Vzz_1e21_V_per_m2": -3.68, "asymmetry": 0.6, "isotope": "93Nb", "quadrupole_coupling_size_MHz": 28.5, "highest_NQR_line_MHz": 4.6}, "Nb3": {"Vzz_1e21_V_per_m2": -0.64, "asymmetry": 0.91, "isotope": "93Nb", "quadrupole_coupling_size_MHz": 4.92, "highest_NQR_line_MHz": 0.762}, "Nb4": {"Vzz_1e21_V_per_m2": 8.09, "asymmetry": 0.37, "isotope": "93Nb", "quadrupole_coupling_size_MHz": 62.6, "highest_NQR_line_MHz": 10.3}, "Nb5": {"Vzz_1e21_V_per_m2": 5.65, "asymmetry": 0.12, "isotope": "93Nb", "quadrupole_coupling_size_MHz": 43.7, "highest_NQR_line_MHz": 7.27}, "Nb6": {"Vzz_1e21_V_per_m2": 3.18, "asymmetry": 0.57, "isotope": "93Nb", "quadrupole_coupling_size_MHz": 24.6, "highest_NQR_line_MHz": 3.99}, "W": {"Vzz_1e21_V_per_m2": 28.2, "asymmetry": 0.13}, "Sb": {"Vzz_1e21_V_per_m2": 7.29, "asymmetry": 0.89, "Vzz_axis": "along a", "isotope": "121Sb", "quadrupole_coupling_size_MHz": 95.7, "highest_NQR_line_MHz": 25.8}}}, "structure": {"cell": {"a": 6.688, "b": 9.252, "c": 9.319}, "sites": [["Nb", "2a", 0, 0, 0], ["Nb", "2b", 0.5, 0, 0], ["Nb", "4e", 0.25, 0.25, 0], ["Nb", "4f", 0.25, 0.25, 0.5], ["Nb", "8n", 0, 0.246, 0.253], ["Nb", "8o", 0.2628, 0, 0.2495], ["W", "2c", 0.5, 0, 0.5], ["Sb", "2d", 0, 0, 0.5]], "relaxed_in": "r²SCAN", "starting_structure": "a calculated one from the Alexandria database"}, "ground_state": {"method": "r²SCAN", "program": "dft", "energy_above_hull_meV_per_atom": 46, "magnetic_order": "none"}, "notes_on_the_results": {"notes": ["By Löwdin's projections, Sb's p orbital along the axis of Vzz holds 1.13 electrons, and the two across it 1.18 each on average. These counts move charge from anions to cations, so they compare only between sites with like neighbours, and to about 0.03 electron. In our tests an imbalance of under 0.2 electron followed the gradient poorly.", "At Nb1, Nb2, Nb3, Nb4, Nb5, Nb6 and W, a coarser mesh of k-points may change the gradient by up to a quarter, or by 0.04 × 10²¹ V/m² where it is small.", "Where the asymmetry is near 1, Vzz's sign and axis say little."]}, "run_times": {"this_property": ["r²SCAN single point with electric field gradients, 2 runs (16 atoms): 17 s (360 k-points) and 40 s (847 k-points) on 16 vCPUs (Intel Xeon).", "r²SCAN single point (16 atoms, 768 k-points): 37 s on 16 vCPUs (AMD EPYC).", "Together these used 25 vCPU-minutes."]}}